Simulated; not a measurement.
{"kind": "a ferroelectric domain wall's energy and its barrier to moving", "material": "HfO₂", "phase": "the polar orthorhombic phase (Pca2₁), with its long axis a, its polar and spacer layers of oxygen stacked along b, and its polar axis c. Its non-polar parent is taken as the cubic fluorite", "condition": "on its own relaxed lattice", "wall": "180° wall on (010), with the tetragonal pattern kept and the polar layers in register", "domains": "B is A under the operation (−a,b,−c) about a cation's site of the cubic fluorite. The tetragonal pattern is the oxygen columns' alternating shift along a.", "route": "As the wall moves, the threefold oxygens pass through the cations' plane, into the next tetrahedron along c. A layer that is half switched shears towards the monoclinic phase, and isn't counted as a form of this wall.", "method": "Plane-wave PAW DFT at 0 K, with no applied field and no zero-point energy, in our DFT code, whose builds are named with the runs below. The main method is r²SCAN+rVV10, on whose forces the structures were relaxed. The periodic cell has 132 sites and two walls, and is 55 Å long. Its first two vectors are the single domain's, and its third was free. The two domains were joined at a plane and relaxed, from 1 start. The learned potential PET-MAD then relaxed 15 shaken or shifted copies of one wall, and found no other low form that passed our tests, which bar a sheared one. The step is a climbing elastic band of 11 images, on which one wall moves by 5.02 Å to its next like place, everywhere at once. PET-MAD relaxed 4 starting paths, and DFT 1 of them, with steps that the potential proposed. For those starts and steps, a rough term for long-range electric fields was added to the potential. All that was done again in r²SCAN and PBEsol, each from its own relaxed crystal. The values in LDA and HSE06 are single points on the main method's structures, stretched to each one's own lattice, which tend to agree better than separate relaxations would. Our DFT code's energies are on a 4×4×1 k-mesh through Γ, where the relaxations had it shifted, at a cutoff of 540 eV (510 in HSE06). Its search for lower electronic states was on for each of those points, which were closed shells, without spin. A real wall moves far more easily, by small nuclei and with the help of heat.", "numerical_checks": "In a few early wurtzites and PbTiO₃, VASP's wall energies and barriers on the same structures lay within 3% of these. In 19 walls a search three times as wide changed no energy by over 0.1%, and lowered no barrier by over 3.4 mJ/m² (7%). In short cells of 17 wurtzites and PbTiO₃ the RPA's wall energies lay 3 to 14% over r²SCAN's, and its barriers within 9%. In AgI, CuI and CuBr its energies were 25 to 290% higher, and its barriers up to 41%. In nine fluorites its energies lay within 3%, but for the Pbca wall's, which were about 10 mJ/m² (35 to 71%) lower, and its barriers were up to 54% higher. In longer cells GaN's values moved by under 1%, and the energy and barrier of PbTiO₃'s 90° wall by 1.5 and 11%.", "series": ["Domain walls in HfO₂, on its own relaxed lattice, changing the wall", "The 180° wall on (010), with the tetragonal pattern kept and the polar layers in register, moving so that the threefold oxygens pass through the cations' plane, into the next tetrahedron along c, in crystals of the fluorite family on their own lattices, changing the crystal"], "lab_check": "No measured wall energy, barrier or binding energy was found for HfO₂ or ZrO₂, so these values are unchecked. Of the first twelve 180° walls calculated in Hf₀.₅Zr₀.₅O₂, the main method's lowest is the one that is locally Pbca, which is the one that has been imaged (PMC8814215). That is a weak test, since earlier calculations agree. A preprint's line scans find more La at two of HfO₂'s walls than in the domains (arXiv:2603.15041), and our mark, set beforehand, was that La paired with a vacancy binds by over 0.05 eV at more than half of the walls. It does so at four of the six that were calculated, one of them by only 0.07 eV, and the other two give no binding, since the vacancy hops. That too is weak, as it tests only a sign, and our rule for telling a hop was settled after those runs.", "doubts": ["Some of these results are doubtful; see the notes after them."], "wall_energy_mJ_per_m2": {"r²SCAN+rVV10": 420.1, "r²SCAN": 387.0, "PBEsol": 394.4, "LDA": 440.5, "HSE06": 372.7}, "barrier_to_one_step_mJ_per_m2": {"r²SCAN+rVV10": 578.5, "r²SCAN": 572.1, "PBEsol": 543.8, "LDA": 559.4, "HSE06": 555.7}, "agreement": "The methods agree on the sign of the wall's energy, and span 15% of the largest value. The methods agree on the sign of the barrier, and span 6% of the largest value.", "frame": "The wall lies in the xy plane, with the domain A above it and B below, and a step moves it upwards, so that B grows. From the non-polar parent, A's cations are shifted against its anions towards +x, and B's towards −x, and at a 90° wall both towards +z as well. A row is a line of atoms along x.", "in_r²SCAN+rVV10": {"single_domain": {"lattice_Å": {"a": 5.231, "b": 5.018, "c": 5.043}, "change_of_polarisation_as_the_wall_passes_by_Berry_phases_µC_per_cm2": 136.1}, "expansion_across_the_wall_pm": 9, "offset_of_A's_cation_lattice_from_B's_along_x_and_y_pm": [-1, 0], "rows_across_the_wall": {"columns": "element, height above the wall (Å), shift along x (Å) from the middle of its four cations in the cubic parent", "rows": ["O -7.5 0.559", "O -7.5 0.566", "O -5.0 0.007", "O -5.0 0.008", "O -2.5 0.427", "O -2.5 0.502", "O 0.0 -0.001", "O 0.0 0.000", "O 2.5 -0.429", "O 2.5 -0.503", "O 5.0 -0.007", "O 5.0 -0.008", "O 7.5 -0.559", "O 7.5 -0.566"]}, "bonds_and_charges": {"about": "An ion's neighbours are the counter-ions within 1.27 times the mean of its three shortest bonds.", "in_a_domain": {"O": {"least_and_most_Bader_charge": [-1.37, -1.36]}, "Hf": {"ions_by_number_of_neighbours": {"7": 4}, "shortest_mean_longest_bond_Å": [2.029, 2.143, 2.226], "least_and_most_Bader_charge": [2.73, 2.73]}}, "within_2.9_Å_of_the_wall": {"O": {"least_and_most_Bader_charge": [-1.39, -1.35]}, "Hf": {"ions_by_number_of_neighbours": {"7": 4}, "shortest_mean_longest_bond_Å": [2.02, 2.16, 2.388], "least_and_most_Bader_charge": [2.73, 2.74]}}, "the_same_at_the_top_of_the_step": {"O": {"least_and_most_Bader_charge": [-1.4, -1.29]}, "Hf": {"ions_by_number_of_neighbours": {"7": 4}, "shortest_mean_longest_bond_Å": [1.945, 2.148, 2.267], "least_and_most_Bader_charge": [2.73, 2.73]}}}, "step": {"wall's_area_in_the_cell_Å2": 26.4, "images'_energies_meV": [0, 147, 735, 952, 828, 301, 15, 399, 707, 333, 533, 375, 0], "share_of_the_step's_dipole_by_formal_charges": [0.0, -0.17, -0.15, 0.03, 0.32, 0.42, 0.09, 0.24, 0.34, 0.38, 0.45, 0.79, 1.0], "furthest_move": "O, by 2.00 Å"}}, "in_r²SCAN": {"lattice_Å": {"a": 5.246, "b": 5.03, "c": 5.059}, "change_of_polarisation_as_the_wall_passes_by_Berry_phases_µC_per_cm2": 138.7}, "in_PBEsol": {"lattice_Å": {"a": 5.228, "b": 5.018, "c": 5.042}, "change_of_polarisation_as_the_wall_passes_by_Berry_phases_µC_per_cm2": 135.6}, "band_edges": {"about": "On the k-mesh, with the potentials lined up in the middles of the domains.", "r²SCAN+rVV10": {"gap_of_a_single_domain_eV": 4.982, "gap_of_the_cell_with_walls_eV": 4.863, "shifts_of_its_valence_and_conduction_edges_eV": [0.14, 0.02]}, "HSE06": {"gap_of_a_single_domain_eV": 6.115, "gap_of_the_cell_with_walls_eV": 6.008, "shifts_of_its_valence_and_conduction_edges_eV": [0.13, 0.03]}}, "structure_in_r²SCAN+rVV10": {"about": "The atoms within 5.5 Å of the plane where the domains were joined, in Å.", "cell": [[5.043, 0.0, 0.0], [0.0, 5.231, 0.0], [-0.002, 0.002, 55.379]], "atoms": ["O 1.274 1.209 -5.240", "O 3.795 1.405 -5.240", "O 1.274 3.816 -4.867", "O 3.796 4.030 -4.867", "Hf -0.002 2.464 -3.880", "Hf 2.520 0.151 -3.880", "O -0.796 0.760 -2.823", "O 1.726 1.855 -2.823", "O -0.722 3.341 -2.233", "O 1.800 4.504 -2.233", "Hf 0.077 -0.091 -1.212", "Hf 2.598 2.706 -1.212", "O 1.259 1.149 0.004", "O 3.781 1.467 0.006", "O 1.261 3.682 0.004", "O 3.782 4.165 0.004", "Hf -0.078 2.706 1.221", "Hf 2.444 -0.090 1.220", "O 0.794 1.857 2.833", "O 3.316 0.760 2.833", "O 0.720 4.506 2.241", "O 3.242 3.342 2.241", "Hf 0.002 0.152 3.889", "Hf 2.523 2.465 3.889", "O 1.248 1.211 5.249", "O 3.770 1.406 5.249", "O 1.247 3.817 4.875", "O 3.769 4.031 4.875"]}, "notes_on_the_results": {"doubts": ["Only the band's two ends follow the named route, as on the way its dipole runs back by up to 33% of the step's in at least one functional. So the barrier is that of carrying a row of oxygens by 2.0 Å, and isn't what limits the wall, which steps far more easily by its other route."]}, "run_times": ["r²SCAN+rVV10 relaxation of the unit cell in our DFT code, with starts or steps proposed by the learned potential PET-MAD, and its Berry phases (12 atoms): 73 s on 8 vCPUs (AMD EPYC).", "r²SCAN+rVV10 relaxations and elastic bands of a clean wall in our DFT code, with starts or steps proposed by the learned potential PET-MAD and a rough term for long-range fields (132 atoms): 14,934 s on 16 vCPUs (Intel Xeon).", "r²SCAN+rVV10 single points in our DFT code, with a search for lower electronic states (132 atoms): 887 s on 16 vCPUs (AMD EPYC).", "LDA relaxation of the unit cell in our DFT code, with starts or steps proposed by the learned potential PET-MAD, and its Berry phases (12 atoms): 55 s on 8 vCPUs (AMD EPYC).", "LDA single points in our DFT code, with a search for lower electronic states (132 atoms): 313 s on 16 vCPUs (Intel Xeon).", "HSE06 relaxation of the unit cell in our DFT code, with starts or steps proposed by the learned potential PET-MAD (12 atoms): 63 s on 8 vCPUs (AMD EPYC).", "HSE06 single points in our DFT code, with a search for lower electronic states (132 atoms): 167 s on one H100.", "r²SCAN relaxation of the unit cell in our DFT code, with starts or steps proposed by the learned potential PET-MAD, and its Berry phases (12 atoms): 61 s on 8 vCPUs (AMD EPYC).", "r²SCAN relaxations and elastic bands of a clean wall in our DFT code, with starts or steps proposed by the learned potential PET-MAD and a rough term for long-range fields (132 atoms): 4,603 s on 16 vCPUs (AMD EPYC).", "r²SCAN single points in our DFT code, with a search for lower electronic states (132 atoms): 1,643 s on 16 vCPUs (AMD EPYC).", "PBEsol relaxation of the unit cell in our DFT code, with starts or steps proposed by the learned potential PET-MAD, and its Berry phases (12 atoms): 63 s on 8 vCPUs (AMD EPYC).", "PBEsol relaxations and elastic bands of a clean wall in our DFT code, with starts or steps proposed by the learned potential PET-MAD and a rough term for long-range fields (132 atoms): 12,378 s on 16 vCPUs (Intel Xeon).", "PBEsol single points in our DFT code, with a search for lower electronic states (132 atoms): 577 s on 16 vCPUs (Intel Xeon)."]}